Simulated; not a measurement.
{"formula": "Mn2FeAlC", "space_group": "P4/mmm", "property": "plasma frequency and Fermi velocity", "method": {"name": "r²SCAN", "program": "The DFT code and BoltzTraP2 26.3.1", "known_error": "In our tests on 28 metals, its plasma frequencies missed the measured ones by 13% in the median and were mostly too high, most of all in the magnets Fe and FeSn, at 1.7 and 2.6 times the measured."}, "notes": ["BoltzTraP2 interpolated the bands from 1814 irreducible k-points. The sums over the Fermi surface are at 300 K, without spin–orbit coupling, averaged over magnetic domains. The plasma frequency is Drude's, unscreened. All electrons are taken to have one mean free path λ, which isn't calculated. Correlations that make electrons heavier are left out.", "These are the figures of the magnetic order that is given, and can change much with that order.", "The remaining notes are on the crystal's structure and ground state.", "r²SCAN puts the magnetic metals Cr, Fe and Co too low in energy beside many of their compounds, so one that has been made can seem unstable, most of all where that element is among its competing phases.", "r²SCAN can give a metal moments that are too large, or that the real one lacks, and can choose the wrong order."], "caution": "The crystal's structure or ground state is in some doubt; see the notes after the results.", "structure": {"cell": {"a": 3.975, "c": 3.778}, "sites": [["Mn", "2e", 0, 0.5, 0.5], ["Fe", "1a", 0, 0, 0], ["Al", "1c", 0.5, 0.5, 0], ["C", "1b", 0, 0, 0.5]], "relaxed_in": "r²SCAN", "starting_structure": "a calculated one from the Open Quantum Materials Database"}, "values": {"plasma_frequency_eV": 2.09, "rms_fermi_velocity_1e5_m_per_s": 2.5, "resistivity_times_mean_free_path_1e-16_ohm_m2": 29.7, "lowest_plasma_frequency_eV": 2.07, "highest_plasma_frequency_eV": 2.12, "resistivity_times_mean_free_path_along_best_axis_1e-16_ohm_m2": 27.7, "resistivity_times_mean_free_path_along_worst_axis_1e-16_ohm_m2": 30.8}, "ground_state": {"method": "r²SCAN", "program": "dft", "energy_above_hull_meV_per_atom": 38, "magnetic_order": "antiferromagnetic"}, "notes_on_the_results": {"notes": ["The plasma frequency is 2.07 eV in the ab plane and 2.12 along c, with a root mean square of 2.09. On their own k-mesh, these sums have 0.32 states per eV and atom at the Fermi level.", "The resistivity times λ is 30.8 × 10⁻¹⁶ Ω m² in the ab plane and 27.7 along c, with a harmonic mean of 29.7.", "The remaining notes are on the crystal's structure and ground state.", "In its magnetic order, a distortion strains the crystal by up to 1.0% and shifts atoms by up to 0.07 Å, which is averaged out in the structure that is given."]}, "run_times": {"this_property": ["r²SCAN single point with band energies, 11 runs (20 atoms, 405 k-points, spin-polarised): from 30 s (bands at 86 k-points) to 72 s (bands at 454 k-points) on 16 vCPUs (AMD EPYC), summing to 10 min.", "BoltzTraP2, band interpolation and Boltzmann transport, 4 runs (20 atoms, 14 bands): from 4 s (86 irreducible k-points) to 16 s (1,814 irreducible k-points) on 4 vCPUs (Intel Xeon), summing to 29 s.", "Together these used 2.8 vCPU-hours."]}}